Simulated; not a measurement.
{"formula": "MgZrIrIn", "space_group": "F-43m", "property": "spin–orbit splittings at the band edges", "method": {"name": "r²SCAN with spin–orbit coupling", "program": "dft", "known_error": "In our tests on 11 semiconductors with no atom heavier than tellurium, r²SCAN's split-off energies were typically 5% under the measured ones (in Carrier and Wei, arXiv:cond-mat/0403409), while its gaps are usually too narrow, and its spin splittings have had only one test against measurement (Sakano et al., arXiv:1205.3005)."}, "notes": ["The bands, and so the gap, were made self-consistent with spin–orbit coupling, with no atom moved.", "Coordinates of k are in the reciprocal axes of the conventional cell.", "The remaining notes are on the crystal's structure and ground state.", "In an intermetallic compound, boride, carbide or silicide of a transition metal, the gap in r²SCAN can be too wide as well as too narrow."], "structure": {"cell": {"a": 6.596}, "sites": [["Mg", "4a", 0, 0, 0], ["Zr", "4c", 0.25, 0.25, 0.25], ["Ir", "4b", 0.5, 0.5, 0.5], ["In", "4d", 0.75, 0.75, 0.75]], "relaxed_in": "r²SCAN", "starting_structure": "a calculated one from the Open Quantum Materials Database"}, "values": {"r²SCAN_gap_without_the_coupling_eV": 0.89, "r²SCAN_gap_with_the_coupling_eV": 0.87, "valence_top_at": "L", "conduction_bottom_at": "near k = (0.99, 0.03, 0.01)", "valence_spin_splitting_meV": 0, "valence_spin_splitting_coefficient_α_eV_Å": "under 0.05", "conduction_spin_splitting_meV": 10, "conduction_spin_splitting_coefficient_α_eV_Å": 0.16}, "ground_state": {"method": "r²SCAN", "program": "dft", "energy_above_hull_meV_per_atom": 28, "magnetic_order": "none"}, "notes_on_the_results": {"notes": ["Without the coupling, neither edge is a threefold level that lies clear of the other bands, so no split-off energy is given.", "Spins at the valence edge: the band's two branches lie within 1 meV of each other. Near L they have no splitting that is linear in k, or one with a coefficient under 0.05 eV Å. The fit gives about 0.039, which is too small to be resolved here.", "Spins at the conduction edge: the band's two branches lie 10 meV apart. The edge lies 0.033 Å⁻¹ from X, where time reversal makes them meet, and 1.1 meV lower than the band there. Near X they part by 2αk, with a linear coefficient α of 0.16 eV Å across [1 0 0] and next to nothing along it. The spins turn the opposite way to k as k goes round the point, in Dresselhaus's pattern. Their component along any one axis makes up at most 50% of their squared length, with each direction of k weighted by its splitting squared. The points that are equivalent to it, or nearly, have other axes, and over them all the share is 33%. Rashba's pattern makes up 0% of the spins' squared length, with the same weights."]}, "run_times": {"this_property": ["r²SCAN+SOC single point with band energies (4 atoms, 6×6×6 k-mesh, with a search for the band edges over many further k-points): 12 s on 4 vCPUs (AMD EPYC)."]}}